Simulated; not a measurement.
{"formula": "NbMnIr2", "space_group": "P4/mmm", "property": "Bader charges", "method": {"name": "r²SCAN, with Bader's analysis of the density", "program": "our DFT code", "known_error": "In our tests on over 100 crystals, our DFT code's and VASP's mean charges of an element differed by 0.01 e in the median, and by about 0.3 e at most, in perchlorates, where our DFT code's match a calculation with all the electrons."}, "notes": ["A Bader charge is not an oxidation state: in a salt it's usually smaller, and in an alloy it also counts how the atoms share the space.", "Our own script averages the atoms' charges, and gives any maximum of the density on a bond between two like atoms of a non-metal or metalloid to those atoms.", "Electrons between the atoms, as in an electride, count as an atom's unless the density has a maximum there.", "The values leave out spin–orbit coupling.", "The remaining notes are on the crystal's structure and ground state.", "r²SCAN can give a metal moments that are too large, or that the real one lacks, and can choose the wrong order."], "values": {"mean_charges_e": {"Nb": 1.49, "Mn": 0.73, "Ir": -1.11}, "mean_basin_volumes_Å3": {"Nb": 11.9, "Mn": 10.2, "Ir": 18.6}}, "structure": {"cell": {"a": 4.015, "c": 3.671}, "sites": [["Nb", "1a", 0, 0, 0], ["Mn", "1c", 0.5, 0.5, 0], ["Ir", "2e", 0, 0.5, 0.5]], "relaxed_in": "r²SCAN", "starting_structure": "a calculated one from the Alexandria database"}, "ground_state": {"method": "r²SCAN", "program": "our DFT code", "energy_above_hull_meV_per_atom": 15, "magnetic_order": "antiferromagnetic"}, "run_times": {"this_property": ["Our DFT code, r²SCAN single point with Bader charges (8 atoms, 720 k-points, spin-polarised): 73 s on 4 vCPUs (AMD EPYC)."]}}